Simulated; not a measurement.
{"formula": "La3PSe2", "space_group": "P-3m1", "property": "plasma frequency and Fermi velocity", "method": {"name": "r²SCAN+rVV10", "program": "The DFT code and BoltzTraP2 26.3.1", "known_error": "In our tests on 28 metals, its plasma frequencies missed the measured ones by 13% in the median and were mostly too high, most of all in the magnets Fe and FeSn, at 1.7 and 2.6 times the measured."}, "notes": ["BoltzTraP2 interpolated the bands from 846 irreducible k-points. The sums over the Fermi surface are at 300 K, without spin–orbit coupling. The plasma frequency is Drude's, unscreened. All electrons are taken to have one mean free path λ, which isn't calculated. Correlations that make electrons heavier are left out."], "values": {"plasma_frequency_eV": 4.51, "rms_fermi_velocity_1e5_m_per_s": 6.92, "resistivity_times_mean_free_path_1e-16_ohm_m2": 17.4, "lowest_plasma_frequency_eV": 4.44, "highest_plasma_frequency_eV": 4.64, "resistivity_times_mean_free_path_along_best_axis_1e-16_ohm_m2": 16.6, "resistivity_times_mean_free_path_along_worst_axis_1e-16_ohm_m2": 17.8}, "structure": {"cell": {"a": 4.279, "c": 10.574}, "sites": [["La", "1a", 0, 0, 0], ["La", "2d", "1/3", "2/3", 0.3444], ["P", "1b", 0, 0, 0.5], ["Se", "2d", "1/3", "2/3", 0.8327]], "relaxed_in": "r²SCAN+rVV10", "starting_structure": "a calculated one from the Open Quantum Materials Database"}, "ground_state": {"method": "r²SCAN+rVV10", "program": "dft", "energy_above_hull_meV_per_atom": 15, "magnetic_order": "none"}, "notes_on_the_results": {"notes": ["The plasma frequency is 4.44 eV in the ab plane and 4.64 along c, with a root mean square of 4.51. On their own k-mesh, these sums have 0.45 states per eV and atom at the Fermi level.", "The resistivity times λ is 17.8 × 10⁻¹⁶ Ω m² in the ab plane and 16.6 along c, with a harmonic mean of 17.4.", "The remaining notes are on the crystal's structure and ground state.", "The crystal lies 15 meV per atom above another structure of this formula, one built by analogy with a form of La₃PTe₂, in space group C2/m."]}, "run_times": {"this_property": ["r²SCAN+rVV10 single point with band energies, 2 runs (6 atoms, 243 k-points): 16 s (bands at 68 k-points) and 19 s (bands at 119 k-points) on 4 vCPUs (Intel Xeon).", "r²SCAN+rVV10 single point with band energies, 5 runs (6 atoms, 243 k-points): from 7 s (bands at 320 k-points) to 14 s (bands at 846 k-points) on 16 vCPUs, summing to 53 s.", "BoltzTraP2, band interpolation and Boltzmann transport, 4 runs (6 atoms, 3 bands): from 4 s (68 irreducible k-points) to 5 s (846 irreducible k-points) on 4 vCPUs (AMD EPYC), summing to 18 s.", "Together these used 18 vCPU-minutes."]}}